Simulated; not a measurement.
{"formula": "CsIOF4", "space_group": "Pnma", "property": "infrared spectrum", "method": {"name": "r²SCAN, from the harmonic vibrations at Γ and the Born charges", "program": "dft", "known_error": "In our tests of r²SCAN on 200 measured infrared and Raman lines of 41 crystals, half of the frequencies were within 1.6% and nine in ten within 7%, soft ones worst, but no intensity was compared with a measurement."}, "notes": ["By symmetry, the optical modes are 12Ag + 9B1g + 12B2g + 9B3g, seen in Raman spectra alone; 11B1u + 8B2u + 11B3u, seen in infrared spectra alone; and 9Au, seen in neither.", "Only a few kinds of bond are examined in naming a mode's motion, so it may also stretch others.", "The lines are at their harmonic, transverse frequencies. Stability away from Γ wasn't calculated. Intensities are areas, averaged over directions and for a mole of the formula as it's written. A relative one has the largest as 100, and is null where symmetry forbids the line. Brackets give the direction of the field that is absorbed. Only the main shares of the kinetic energy are given.", "The values leave out spin–orbit coupling.", "The remaining notes are on the crystal's structure and ground state.", "The gap of a halide in r²SCAN is typically 25 to 35% too narrow, by our tests.", "With spin–orbit coupling a gap in r²SCAN is usually too narrow, so it needn't be nearer the real one than the gap without."], "caution": "Some of these results are doubtful; see the notes after them.", "values": {"infrared_active_lines": 30, "strongest_line_cm-1": 468, "its_intensity_km_per_mol": 462, "total_intensity_km_per_mol": 1564, "highest_polar_longitudinal_frequency_cm-1": 900, "lines": [{"frequency_cm-1": 18, "symmetry": "B1g", "relative_intensity": null, "raman_active": true, "kinetic_energy": "I 40%, Cs 32%, F 24%", "motion": "shifts IOF₄ groups"}, {"frequency_cm-1": 19, "symmetry": "Ag", "relative_intensity": null, "raman_active": true, "kinetic_energy": "I 38%, Cs 36%, F 21%", "motion": "shifts IOF₄ groups"}, {"frequency_cm-1": 30, "symmetry": "Au", "relative_intensity": null, "raman_active": false, "kinetic_energy": "F 47%, I 28%, Cs 23%"}, {"frequency_cm-1": 34, "symmetry": "B1u (∥ c)", "relative_intensity": 0, "raman_active": false, "kinetic_energy": "Cs 70%"}, {"frequency_cm-1": 37, "symmetry": "B3g", "relative_intensity": null, "raman_active": true, "kinetic_energy": "F 52%, I 35%", "motion": "shifts IOF₄ groups"}, {"frequency_cm-1": 41, "symmetry": "B2g", "relative_intensity": null, "raman_active": true, "kinetic_energy": "Cs 72%"}, {"frequency_cm-1": 46, "symmetry": "Ag", "relative_intensity": null, "raman_active": true, "kinetic_energy": "Cs 44%, I 29%, F 17%"}, {"frequency_cm-1": 49, "symmetry": "B2u (∥ b)", "relative_intensity": 0, "raman_active": false, "kinetic_energy": "F 89%", "motion": "turns IOF₄ groups"}, {"frequency_cm-1": 51, "symmetry": "B2g", "relative_intensity": null, "raman_active": true, "kinetic_energy": "I 58%, F 33%", "motion": "shifts IOF₄ groups"}, {"frequency_cm-1": 51, "symmetry": "B1g", "relative_intensity": null, "raman_active": true, "kinetic_energy": "F 76%, Cs 18%", "motion": "turns IOF₄ groups"}, {"frequency_cm-1": 51, "symmetry": "B3u (∥ a)", "relative_intensity": 2, "raman_active": false, "kinetic_energy": "Cs 37%, I 34%, F 21%", "motion": "shifts IOF₄ groups"}, {"frequency_cm-1": 52, "symmetry": "Au", "relative_intensity": null, "raman_active": false, "kinetic_energy": "Cs 59%, F 39%"}, {"frequency_cm-1": 53, "symmetry": "B3g", "relative_intensity": null, "raman_active": true, "kinetic_energy": "Cs 70%, F 29%"}, {"frequency_cm-1": 55, "symmetry": "B2g", "relative_intensity": null, "raman_active": true, "kinetic_energy": "Cs 88%"}, {"frequency_cm-1": 59, "symmetry": "Ag", "relative_intensity": null, "raman_active": true, "kinetic_energy": "Cs 67%"}, {"frequency_cm-1": 60, "symmetry": "B3u (∥ a)", "relative_intensity": 2, "raman_active": false, "kinetic_energy": "Cs 68%, I 19%"}, {"frequency_cm-1": 63, "symmetry": "B2u (∥ b)", "relative_intensity": 3, "raman_active": false, "kinetic_energy": "F 44%, Cs 40%, I 17%"}, {"frequency_cm-1": 66, "symmetry": "B1u (∥ c)", "relative_intensity": 5, "raman_active": false, "kinetic_energy": "Cs 50%, I 23%, F 19%"}, {"frequency_cm-1": 67, "symmetry": "Ag", "relative_intensity": null, "raman_active": true, "kinetic_energy": "Cs 40%, F 34%"}, {"frequency_cm-1": 67, "symmetry": "B3u (∥ a)", "relative_intensity": 0, "raman_active": false, "kinetic_energy": "F 53%, Cs 23%, O 18%", "motion": "turns IOF₄ groups"}, {"frequency_cm-1": 68, "symmetry": "B1g", "relative_intensity": null, "raman_active": true, "kinetic_energy": "F 52%, Cs 38%"}, {"frequency_cm-1": 71, "symmetry": "Au", "relative_intensity": null, "raman_active": false, "kinetic_energy": "F 59%, I 30%"}, {"frequency_cm-1": 73, "symmetry": "B1u (∥ c)", "relative_intensity": 0, "raman_active": false, "kinetic_energy": "Cs 40%, F 32%, I 20%"}, {"frequency_cm-1": 74, "symmetry": "B3g", "relative_intensity": null, "raman_active": true, "kinetic_energy": "F 64%, I 22%"}, {"frequency_cm-1": 74, "symmetry": "B2g", "relative_intensity": null, "raman_active": true, "kinetic_energy": "Cs 32%, F 30%, I 25%"}, {"frequency_cm-1": 77, "symmetry": "Ag", "relative_intensity": null, "raman_active": true, "kinetic_energy": "F 56%, I 29%"}, {"frequency_cm-1": 85, "symmetry": "B3u (∥ a)", "relative_intensity": 0, "raman_active": false, "kinetic_energy": "F 35%, Cs 34%, I 28%"}, {"frequency_cm-1": 86, "symmetry": "B3g", "relative_intensity": null, "raman_active": true, "kinetic_energy": "F 66%, O 27%", "motion": "turns IOF₄ groups"}, {"frequency_cm-1": 88, "symmetry": "Au", "relative_intensity": null, "raman_active": false, "kinetic_energy": "F 65%, O 26%", "motion": "turns IOF₄ groups"}, {"frequency_cm-1": 88, "symmetry": "B1g", "relative_intensity": null, "raman_active": true, "kinetic_energy": "F 61%, O 24%", "motion": "turns IOF₄ groups"}, {"frequency_cm-1": 90, "symmetry": "B2u (∥ b)", "relative_intensity": 4, "raman_active": false, "kinetic_energy": "F 59%, O 23%, Cs 15%", "motion": "turns IOF₄ groups"}, {"frequency_cm-1": 101, "symmetry": "B2g", "relative_intensity": null, "raman_active": true, "kinetic_energy": "F 58%, I 28%", "motion": "turns IOF₄ groups"}, {"frequency_cm-1": 102, "symmetry": "B1u (∥ c)", "relative_intensity": 0, "raman_active": false, "kinetic_energy": "F 58%, I 29%", "motion": "turns IOF₄ groups"}, {"frequency_cm-1": 133, "symmetry": "Au", "relative_intensity": null, "raman_active": false, "kinetic_energy": "F 93%", "motion": "bends IOF₄ groups"}, {"frequency_cm-1": 135, "symmetry": "B2u (∥ b)", "relative_intensity": 0, "raman_active": false, "kinetic_energy": "F 91%", "motion": "bends IOF₄ groups"}, {"frequency_cm-1": 136, "symmetry": "B3g", "relative_intensity": null, "raman_active": true, "kinetic_energy": "F 92%", "motion": "bends IOF₄ groups"}, {"frequency_cm-1": 138, "symmetry": "B1g", "relative_intensity": null, "raman_active": true, "kinetic_energy": "F 90%", "motion": "bends IOF₄ groups"}, {"frequency_cm-1": 146, "symmetry": "Ag", "relative_intensity": null, "raman_active": true, "kinetic_energy": "F 91%", "motion": "bends IOF₄ groups"}, {"frequency_cm-1": 146, "symmetry": "B3u (∥ a)", "relative_intensity": 0, "raman_active": false, "kinetic_energy": "F 90%", "motion": "bends IOF₄ groups"}, {"frequency_cm-1": 148, "symmetry": "B1u (∥ c)", "relative_intensity": 0, "raman_active": false, "kinetic_energy": "F 88%", "motion": "bends IOF₄ groups"}, {"frequency_cm-1": 148, "symmetry": "B2g", "relative_intensity": null, "raman_active": true, "kinetic_energy": "F 90%", "motion": "bends IOF₄ groups"}, {"frequency_cm-1": 189, "symmetry": "B2u (∥ b)", "relative_intensity": 0, "raman_active": false, "kinetic_energy": "F 100%", "motion": "bends IOF₄ groups"}, {"frequency_cm-1": 189, "symmetry": "B1g", "relative_intensity": null, "raman_active": true, "kinetic_energy": "F 100%", "motion": "bends IOF₄ groups"}, {"frequency_cm-1": 203, "symmetry": "Ag", "relative_intensity": null, "raman_active": true, "kinetic_energy": "F 100%", "motion": "bends IOF₄ groups"}, {"frequency_cm-1": 204, "symmetry": "Au", "relative_intensity": null, "raman_active": false, "kinetic_energy": "F 100%", "motion": "bends IOF₄ groups"}, {"frequency_cm-1": 205, "symmetry": "B3u (∥ a)", "relative_intensity": 0, "raman_active": false, "kinetic_energy": "F 99%", "motion": "bends IOF₄ groups"}, {"frequency_cm-1": 205, "symmetry": "B3g", "relative_intensity": null, "raman_active": true, "kinetic_energy": "F 100%", "motion": "bends IOF₄ groups"}, {"frequency_cm-1": 209, "symmetry": "B2g", "relative_intensity": null, "raman_active": true, "kinetic_energy": "F 99%", "motion": "bends IOF₄ groups"}, {"frequency_cm-1": 211, "symmetry": "B1u (∥ c)", "relative_intensity": 0, "raman_active": false, "kinetic_energy": "F 98%", "motion": "bends IOF₄ groups"}, {"frequency_cm-1": 263, "symmetry": "B3u (∥ a)", "relative_intensity": 21, "raman_active": false, "kinetic_energy": "F 67%, I 29%", "motion": "bends IOF₄ groups"}, {"frequency_cm-1": 263, "symmetry": "Ag", "relative_intensity": null, "raman_active": true, "kinetic_energy": "F 67%, I 29%", "motion": "bends IOF₄ groups"}, {"frequency_cm-1": 270, "symmetry": "B1u (∥ c)", "relative_intensity": 9, "raman_active": false, "kinetic_energy": "F 69%, I 28%", "motion": "bends IOF₄ groups"}, {"frequency_cm-1": 279, "symmetry": "B2g", "relative_intensity": null, "raman_active": true, "kinetic_energy": "F 70%, I 26%", "motion": "bends IOF₄ groups"}, {"frequency_cm-1": 354, "symmetry": "Ag", "relative_intensity": null, "raman_active": true, "kinetic_energy": "O 65%, F 30%", "motion": "bends IOF₄ groups"}, {"frequency_cm-1": 355, "symmetry": "B2g", "relative_intensity": null, "raman_active": true, "kinetic_energy": "O 65%, F 31%", "motion": "bends IOF₄ groups"}, {"frequency_cm-1": 356, "symmetry": "B1u (∥ c)", "relative_intensity": 7, "raman_active": false, "kinetic_energy": "O 64%, F 29%", "motion": "bends IOF₄ groups"}, {"frequency_cm-1": 357, "symmetry": "B3u (∥ a)", "relative_intensity": 0, "raman_active": false, "kinetic_energy": "O 64%, F 33%", "motion": "bends IOF₄ groups"}, {"frequency_cm-1": 357, "symmetry": "B2u (∥ b)", "relative_intensity": 5, "raman_active": false, "kinetic_energy": "O 68%, F 26%", "motion": "bends IOF₄ groups"}, {"frequency_cm-1": 358, "symmetry": "Au", "relative_intensity": null, "raman_active": false, "kinetic_energy": "O 68%, F 26%", "motion": "bends IOF₄ groups"}, {"frequency_cm-1": 358, "symmetry": "B1g", "relative_intensity": null, "raman_active": true, "kinetic_energy": "O 69%, F 26%", "motion": "bends IOF₄ groups"}, {"frequency_cm-1": 359, "symmetry": "B3g", "relative_intensity": null, "raman_active": true, "kinetic_energy": "O 68%, F 27%", "motion": "bends IOF₄ groups"}, {"frequency_cm-1": 412, "symmetry": "Au", "relative_intensity": null, "raman_active": false, "kinetic_energy": "F 80%, I 20%", "motion": "stretches I–F antisymmetrically"}, {"frequency_cm-1": 413, "symmetry": "B3g", "relative_intensity": null, "raman_active": true, "kinetic_energy": "F 82%, I 18%", "motion": "stretches I–F antisymmetrically"}, {"frequency_cm-1": 442, "symmetry": "B2u (∥ b)", "relative_intensity": 19, "raman_active": false, "kinetic_energy": "F 94%", "motion": "stretches I–F antisymmetrically"}, {"frequency_cm-1": 442, "symmetry": "B1g", "relative_intensity": null, "raman_active": true, "kinetic_energy": "F 93%", "motion": "stretches I–F antisymmetrically"}, {"frequency_cm-1": 460, "symmetry": "Au", "relative_intensity": null, "raman_active": false, "kinetic_energy": "F 92%", "motion": "stretches I–F antisymmetrically"}, {"frequency_cm-1": 461, "symmetry": "Ag", "relative_intensity": null, "raman_active": true, "kinetic_energy": "F 80%, I 20%", "motion": "stretches I–F"}, {"frequency_cm-1": 466, "symmetry": "B3u (∥ a)", "relative_intensity": 23, "raman_active": false, "kinetic_energy": "F 79%, I 20%", "motion": "stretches I–F"}, {"frequency_cm-1": 467, "symmetry": "B1u (∥ c)", "relative_intensity": 88, "raman_active": false, "kinetic_energy": "F 72%, I 28%", "motion": "stretches I–F antisymmetrically"}, {"frequency_cm-1": 468, "symmetry": "B2u (∥ b)", "relative_intensity": 100, "raman_active": false, "kinetic_energy": "F 75%, I 25%", "motion": "stretches I–F antisymmetrically"}, {"frequency_cm-1": 472, "symmetry": "B3g", "relative_intensity": null, "raman_active": true, "kinetic_energy": "F 90%", "motion": "stretches I–F antisymmetrically"}, {"frequency_cm-1": 480, "symmetry": "B1g", "relative_intensity": null, "raman_active": true, "kinetic_energy": "F 77%, I 23%", "motion": "stretches I–F antisymmetrically"}, {"frequency_cm-1": 509, "symmetry": "B1u (∥ c)", "relative_intensity": 0, "raman_active": false, "kinetic_energy": "F 99%", "motion": "stretches I–F symmetrically"}, {"frequency_cm-1": 509, "symmetry": "B2g", "relative_intensity": null, "raman_active": true, "kinetic_energy": "F 99%", "motion": "stretches I–F symmetrically"}, {"frequency_cm-1": 518, "symmetry": "B3u (∥ a)", "relative_intensity": 18, "raman_active": false, "kinetic_energy": "F 89%", "motion": "stretches I–F"}, {"frequency_cm-1": 519, "symmetry": "Ag", "relative_intensity": null, "raman_active": true, "kinetic_energy": "F 90%", "motion": "stretches I–F"}, {"frequency_cm-1": 533, "symmetry": "B2g", "relative_intensity": null, "raman_active": true, "kinetic_energy": "F 71%, I 28%", "motion": "stretches I–F antisymmetrically"}, {"frequency_cm-1": 889, "symmetry": "B1u (∥ c)", "relative_intensity": 9, "raman_active": false, "kinetic_energy": "O 89%", "motion": "stretches I–O"}, {"frequency_cm-1": 890, "symmetry": "B3u (∥ a)", "relative_intensity": 22, "raman_active": false, "kinetic_energy": "O 89%", "motion": "stretches I–O"}, {"frequency_cm-1": 891, "symmetry": "Ag", "relative_intensity": null, "raman_active": true, "kinetic_energy": "O 89%", "motion": "stretches I–O"}, {"frequency_cm-1": 893, "symmetry": "B2g", "relative_intensity": null, "raman_active": true, "kinetic_energy": "O 88%", "motion": "stretches I–O"}]}, "structure": {"cell": {"a": 6.166, "b": 6.057, "c": 15.399}, "sites": [["Cs", "4c", 0.2147, 0.25, 0.102], ["I", "4c", 0.2278, 0.25, 0.8378], ["O", "4c", 0.4877, 0.25, 0.6012], ["F", "8d", 0.098, 0.0162, 0.7613], ["F", "8d", 0.1529, 0.5207, 0.4159]], "relaxed_in": "r²SCAN", "starting_structure": "a measured one from the Crystallography Open Database"}, "ground_state": {"method": "r²SCAN", "program": "dft", "energy_above_hull_meV_per_atom": 0, "magnetic_order": "none"}, "notes_on_the_results": {"notes": ["The second strongest line, at 467 cm⁻¹, is 88% as strong as the strongest, so a small error could make them change places.", "The Born charges, as means over directions and each element's atoms, are 1.34 for Cs, 3.90 for I, −1.02 for O and −1.05 for F. A line's dipole needn't follow from the mean Born charges, since their principal values run from 2.90 to 4.54 for I and from −1.99 to −0.44 for F.", "The lowest vibration at Γ, at 18 cm⁻¹, is too near zero to tell whether the crystal would distort."]}, "run_times": {"this_property": ["r²SCAN DFPT Γ-point phonons, permittivity and Born charges with their ground state (28 atoms, 18 k-points, further k-points of its own for the field's response): 79 s on 16 vCPUs (Intel Xeon)."]}}